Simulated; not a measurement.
{"formula": "C15H11NO2S", "space_group": "P-1", "property": "band gap", "method": {"name": "HSE06, without phonons or spin–orbit coupling, but for the values that name the coupling", "program": "dft", "known_error": ""}, "notes": ["Coordinates of k are in the reciprocal axes of the conventional cell."], "values": {"band_gap_eV": 3.38, "gap_type": "indirect", "valence_top_at": "Γ", "conduction_bottom_at": "zone-boundary point k = (0.5, −0.5, 0.5)", "least_direct_gap_eV": 3.47, "least_direct_gap_at": "zone-boundary point k = (0, 0.5, 0)", "band_gap_with_spin_orbit_eV": 3.38}, "structure": {"cell": {"a": 6.931, "b": 8.091, "c": 11.463, "alpha": 103.42, "beta": 100.42, "gamma": 99.89}, "sites": [["C", "2i", 0.0584, 0.2834, 0.4919], ["C", "2i", 0.0773, 0.0847, 0.2631], ["C", "2i", 0.0911, 0.9528, 0.6897], ["C", "2i", 0.1035, 0.8544, 0.5749], ["C", "2i", 0.1402, 0.5975, 0.8412], ["C", "2i", 0.1427, 0.4389, 0.8695], ["C", "2i", 0.2266, 0.3241, 0.4456], ["C", "2i", 0.2359, 0.2251, 0.3304], ["C", "2i", 0.2271, 0.7559, 0.9299], ["C", "2i", 0.2348, 0.4462, 0.9887], ["C", "2i", 0.2643, 0.3032, 0.0452], ["C", "2i", 0.2836, 0.8971, 0.5236], ["C", "2i", 0.3186, 0.762, 0.0502], ["C", "2i", 0.3205, 0.6045, 0.0773], ["C", "2i", 0.4058, 0.5686, 0.1946], ["H", "2i", 0.0527, 0.361, 0.5817], ["H", "2i", 0.0834, 0.0088, 0.1731], ["H", "2i", 0.0706, 0.5995, 0.7489], ["H", "2i", 0.076, 0.3151, 0.8012], ["H", "2i", 0.2161, 0.06, 0.7429], ["H", "2i", 0.223, 0.8766, 0.9056], ["H", "2i", 0.2453, 0.9529, 0.4465], ["H", "2i", 0.3499, 0.4315, 0.4996], ["H", "2i", 0.3379, 0.7808, 0.4877], ["H", "2i", 0.4053, 0.993, 0.5926], ["H", "2i", 0.3855, 0.8859, 0.1186], ["O", "2i", 0.2126, 0.1477, 0.9995], ["O", "2i", 0.4897, 0.67, 0.2932], ["N", "2i", 0.3689, 0.3846, 0.1687], ["S", "2i", 0.4515, 0.2745, 0.2709]], "relaxed_in": "r²SCAN+rVV10", "starting_structure": "a measured one from the Crystallography Open Database"}, "ground_state": {"method": "r²SCAN+rVV10", "program": "dft", "energy_above_hull_meV_per_atom": 209, "band_gap_eV": 2.56, "magnetic_order": "none"}, "notes_on_the_results": {"notes": ["Spin–orbit coupling doesn't change the gap in r²SCAN on this structure, and so is taken not to change HSE06's.", "The remaining notes are on the crystal's structure and ground state.", "Its volume ends 7% smaller than in the measured structure from which it began. The calculation leaves out thermal and zero-point expansion."]}, "run_times": {"this_property": ["HSE06 single point with band energies (60 atoms, 20 k-points, bands at 6 k-points): 40 s on 32 vCPUs (Intel Xeon).", "r²SCAN single point, 2 runs (60 atoms): 5 s (16 k-points) and 25 s (72 k-points) on 16 vCPUs.", "r²SCAN single point with band energies, 2 runs (60 atoms, 16 k-points): 30 s (bands at 53 k-points) and 43 s (bands at 109 k-points) on 16 vCPUs (Intel Xeon).", "r²SCAN+SOC single point with band energies (60 atoms, 16 k-points, with a search for the band edges over many further k-points): 59 s on 16 vCPUs (AMD EPYC).", "Together these used 65 vCPU-minutes.", "Of these, the runs added for a study of the band edges with spin–orbit coupling (methods run: r²SCAN, r²SCAN+SOC) used 43 vCPU-minutes.", "A calculation may also rest on runs that weren't added for it."]}}